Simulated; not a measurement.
{"material": "amorphous Ni₅₇.₅Nb₄₂.₅", "nominal_atomic_percent": {"Nb": 42.5, "Ni": 57.5}, "how_its_cells_were_made": "The learned potential PET-MAD-S 1.6 cooled 6 melts of about 99 atoms (starting temperature 1800 to 2100 K) at 15 to 17 K/ps, with its pressure corrected to DFT's, to 45% of their starting temperature, and then to 300 K in a few ps. VASP, in r²SCAN at one k-point, without spin, then relaxed each glass's atoms and volume at 0 K. So fast a quench leaves more disorder than a real glass has, and the composition may really crystallise or unmix.", "cell": "Number 1 of 6. One cell's values scatter about the glass's.", "atoms_in_the_cell": {"Nb": 42, "Ni": 57}, "structure": {"method": "A learned potential's quench, relaxed in r²SCAN by VASP.", "cubic_cell_side_angstrom": 11.068, "positions_angstrom": {"Nb": [[4.17, 6.26, 5.56], [2.81, 3.35, 8.86], [8.77, 9.99, 3.86], [8.8, 8.72, 1.0], [0.14, 7.52, 0.13], [5.77, 7.76, 8.38], [2.85, 9.7, 7.76], [5.01, 0.01, 0.95], [8.61, 7.34, 7.63], [5.35, 7.94, 1.59], [7.6, 0.22, 10.5], [5.23, 10.61, 8.87], [9.42, 4.07, 9.12], [0.56, 0.87, 1.73], [3.35, 6.03, 10.02], [9.55, 10.46, 6.92], [8.26, 7.01, 10.17], [1.55, 5.77, 7.16], [5.63, 10.36, 3.73], [5.38, 4.75, 1.45], [1.31, 7.5, 3.09], [2.89, 1.6, 0.42], [2.11, 3.37, 2.94], [6.75, 5.22, 8.41], [10.27, 1.06, 4.45], [7.03, 9.41, 6.19], [0.17, 3.75, 5.08], [4.52, 2.02, 4.71], [9.38, 5.06, 6.53], [3.24, 10.32, 4.96], [6.26, 4.32, 5.74], [7.43, 1.14, 5.41], [0.53, 1.92, 10.06], [5.26, 2.44, 7.62], [1.77, 10.09, 10.71], [7.38, 1.49, 2.7], [9.12, 2.44, 0.38], [9.83, 5.33, 0.91], [8.44, 5.7, 3.89], [0.86, 1.53, 7.15], [2.95, 9.62, 2.01], [0.2, 8.18, 7.11]], "Ni": [[10.26, 10.77, 10.73], [7.31, 0.64, 7.84], [7.82, 9.45, 8.74], [1.15, 10.54, 3.66], [6.44, 2.49, 0.6], [5.76, 6.52, 10.63], [2.05, 5.49, 4.49], [4.0, 8.66, 10.17], [1.63, 7.9, 9.29], [10.69, 6.35, 8.96], [5.24, 0.02, 6.38], [6.37, 9.02, 10.67], [5.13, 4.09, 9.99], [7.49, 4.6, 10.84], [1.03, 10.43, 6.07], [4.94, 1.72, 10.03], [2.21, 7.95, 5.49], [7.05, 10.06, 1.79], [4.19, 8.12, 3.81], [3.37, 7.31, 7.77], [7.18, 8.11, 3.49], [7.99, 3.98, 2.05], [0.5, 10.62, 8.59], [2.57, 7.63, 0.69], [2.75, 0.8, 9.11], [10.11, 2.91, 2.75], [9.24, 0.2, 1.72], [0.42, 3.76, 7.82], [11.06, 5.21, 3.06], [8.56, 3.25, 4.64], [2.77, 3.57, 6.1], [6.78, 6.79, 5.81], [3.11, 0.84, 2.93], [5.82, 6.11, 3.55], [0.0, 9.47, 1.83], [1.79, 1.56, 4.78], [11.03, 6.5, 5.14], [3.22, 1.17, 6.78], [10.14, 8.81, 9.34], [6.33, 3.57, 3.55], [10.93, 8.95, 4.64], [7.7, 3.08, 7.23], [0.57, 3.43, 0.96], [9.85, 7.49, 2.91], [3.5, 6.16, 2.4], [8.99, 7.82, 5.3], [1.0, 4.69, 10.03], [4.29, 5.0, 7.72], [7.46, 6.38, 1.58], [3.1, 4.04, 0.51], [7.26, 2.56, 9.45], [4.7, 8.63, 6.15], [9.67, 2.21, 6.66], [9.43, 1.31, 8.92], [4.66, 2.43, 2.21], [1.47, 5.63, 1.2], [4.16, 4.37, 3.91]]}}, "density": {"method": "The volume that VASP's r²SCAN gave after the learned potential's quench.", "known_error": "Against 31 measured amorphous metals it was 3% high on average, and its root-mean-square error in a change was 9%.", "g_per_cm3": 8.88}, "resistivity": {"method": "Calculated by the Kubo–Greenwood formula, in r²SCAN without spin, by our plane-wave PAW DFT code, at 500 eV on a shifted 3×3×3 mesh. The formula's delta function is broadened to a half-width of 0.1 eV at 1/e of its height. The conductivity is averaged over the axes. The structure is VASP's relaxed one, with no thermal motion, so the temperature enters only by the Fermi function. Spin–orbit coupling, localisation beyond the cell, and a real sample's impurities, voids and surfaces are left out.", "known_error": "It narrowly missed our bar on 93 measured amorphous metals with under 40% of Mn, Fe and Co. It was about 10% low on average, and the root-mean-square error of the logarithm was 26% (32% among films), against 53% for one constant. By a split made afterwards, the 71 that are based on transition metals give 21% against 28%, with 83% of clearly different pairs in the right order, where our bar is 85%. All ten that measure over 300 µΩ cm came out at 0.4 to 0.7 of that. Only one of the 93 held nitrogen, and none was a boride or phosphide of an early transition metal.", "cautions": ["Some of these results are doubtful; see the notes after them."], "at_300_k_microohm_cm": 146.0, "at_other_broadenings_microohm_cm": {"0.05 eV": 149.0, "0.2 eV": 140.0, "0.4 eV": 134.0}, "notes_on_the_results": {"cautions": ["In this cell, the program found no broadening at which the conductivity is level at 300 K.", "Among the checked alloys that were calculated at 100 to 200 µΩ cm, one constant did as well as this method (22%), so a small difference from another such alloy may not be real."]}}, "density_of_states": {"method": "Our sums over the same levels, in r²SCAN without spin, by our plane-wave PAW DFT code, each broadened by exp(−x²/s²) with s = 0.15 eV, and counting both spins.", "known_error": "It wasn't checked against measurements. A measured Sommerfeld coefficient is larger than the bare one, by the electrons' coupling to vibrations and spins.", "at_the_fermi_level_per_ev_and_atom": 0.88}, "run_times": ["r²SCAN ground state and Kubo–Greenwood sums in our DFT code (99 atoms): 315 s on 16 vCPUs (AMD EPYC)."]}